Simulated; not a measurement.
{"material": "amorphous Hf₇₀Nb₃₀ oxide", "family": "amorphous high-κ oxides", "design": {"base": "Hf", "second": "Nb", "second_percent": 30, "third": null, "third_percent": 0, "fourth": null, "fourth_percent": 0, "nitrogen": 0}, "nominal_atomic_percent": {"Hf": 22.22, "Nb": 9.52, "O": 68.25}, "method": "The learned potential PET-MAD-S 1.6 cooled 6 melts of about 104 atoms (starting temperature 4000 to 4500 K) at 89 to 99 K/ps, with its pressure corrected to DFT's, to 45% of their starting temperature, and then to 300 K in a few ps. r²SCAN+rVV10 then relaxed each glass's atoms and volume at 0 K. Springs kept the hot anions from pairing. So fast a quench leaves more disorder than a real glass has, and the composition may really crystallise or unmix. VASP then calculated the cells in r²SCAN+rVV10 at one k-point, without spin. A cell counts as relaxed if no force is over 0.15 eV/Å. A learned potential proposes how the ions follow a strain or a field, and directions in which it slides are pinned. That can leave one cell's modulus a fifth too high. The moduli are Voigt's averages, an upper bound. Neighbours are counted within 1.32 times the cation's usual distance to its three nearest anions, and their means are over the cations. The mean bond length averages each kind of bond's median. The formation energy is from the elements' crystals and molecules, whose runs had their own cutoff and k-meshes, with no correction. The electrons' responses are plain r²SCAN's. The spectrum is of independent electrons on a finer mesh, with the empty bands raised by HSE06's shift. Tauc's line is fitted where α is 30,000 to 200,000 per cm, and no gap is given where it ends well below the cells' lowest transitions. The index is at 633 nm, from ε∞ in a finite field, with that spectrum's dispersion.", "check_against_measurements": {"summary": "Against measurements on dense films and bulk glasses of oxides and oxynitrides, this method's mean error, and its root-mean-square error in a change, were: density 1% low and 5% (45 cases); Young's modulus 18% low and 21% (29 cases); index 1% high and 3% (34 cases); dielectric constant κ 3% low and 37% (76 cases); Tauc gap 13% low and 23% (31 cases, and 1 with no value). Over amorphous materials of all sorts, they were 1% high and 2% for 50 bond lengths, and 1% high and 13% for 53 coordination numbers. No formation energy or thermal conductivity was compared.", "properties": {"density": {"bar": "met", "least_change_taken_as_resolved": "12%"}, "Young's modulus": {"bar": "missed, with an error in a change of 21% (23% among films), against a bar of 11% and 64% for predicting no change", "least_change_taken_as_resolved": "26%"}, "refractive index": {"bar": "missed, with an error in a change of 4.1% among films, against a bar of 3.5% and 19% for predicting no change", "least_change_taken_as_resolved": "7%"}, "dielectric constant κ": {"bar": "missed, with an error in a change of 37% (45% among films), against a bar of 15% and 90% for predicting no change", "least_change_taken_as_resolved": "57%"}, "Tauc gap": {"bar": "missed, with an error in a change of 23%, against a bar of 9% and 39% for predicting no change", "least_change_taken_as_resolved": "26%"}, "mean bond length": {"bar": "missed, with an error in a change of 2.7% among films, against a bar of 2% and 22% for predicting no change", "least_change_taken_as_resolved": "4%"}, "mean coordination number": {"bar": "missed, with an error in a change of 13% (15% among films), against a bar of 10% and 69% for predicting no change", "least_change_taken_as_resolved": "17%"}}}, "density_g_per_cm3": {"mean": 7.812, "standard_error": 0.045, "cells": 6}, "youngs_modulus_gpa": {"mean": 132.029, "standard_error": 5.057, "cells": 6}, "refractive_index": {"mean": 2.151, "standard_error": 0.007, "cells": 4}, "static_dielectric_constant": {"mean": 20.531, "standard_error": 0.565, "cells": 4}, "tauc_gap_ev": {"mean": 4.258, "standard_error": 0.092, "cells": 4}, "mean_coordination": {"mean": 6.396, "standard_error": 0.038, "cells": 6}, "mean_bond_length_angstrom": {"mean": 2.076, "standard_error": 0.002, "cells": 6}, "formation_energy_ev_per_atom": {"mean": -3.436, "standard_error": 0.008, "cells": 6}, "reuss_lower_bound_on_youngs_modulus_gpa": 119.616, "neighbours": {"Hf": {"O": {"number": 6.584, "median_distance_angstrom": 2.111}}, "Nb": {"O": {"number": 5.967, "median_distance_angstrom": 1.989}}, "O": {"Hf": {"number": 2.127, "median_distance_angstrom": 2.111}, "Nb": {"number": 0.844, "median_distance_angstrom": 1.989}}}, "spectrum": {"note": "Near and below the gap it includes the defect states that so fast a quench leaves.", "photon_energy_ev": [3.3, 3.8, 4.3, 4.8, 5.3, 5.8, 6.3, 6.8, 7.3], "epsilon_2": [0.0, 0.003, 0.061, 0.41, 1.337, 2.504, 3.404, 3.803, 4.367]}, "notes_on_the_results": {"remarks": ["HSE06's highest filled and lowest empty levels at Γ, which may be a defect's, lie 3.74, 4.25, 3.90, 4.40 eV apart in the cells. It puts the six levels on each side of the gap 1.10 eV further apart, on average, than r²SCAN does.", "Tauc's line is fitted to the cells' mean r²SCAN spectrum of independent electrons, raised by that much, where α is 30,000 to 200,000 cm⁻¹. α first reaches 10,000 cm⁻¹ at 4.45 eV and 100,000 cm⁻¹ at 5.15 eV.", "The cells' own indices are 2.135, 2.146, 2.167, 2.156, and those cells' mean density is 7.785 g/cm³."]}, "run_times": ["melt and quench on the learned potential PET-MAD-S 1.6, 6 runs (101 to 104 atoms): 3,497 to 11,283 s each on 4 vCPUs (AMD EPYC, Intel Xeon).", "r²SCAN+rVV10 relaxation in VASP, 6 runs (101 to 104 atoms): 577 to 1,253 s each on 16 vCPUs (AMD EPYC, Intel Xeon).", "r²SCAN response to a field in VASP, 4 runs (101 to 104 atoms): 1,268 to 1,672 s each on 16 vCPUs (Intel Xeon).", "r²SCAN+rVV10 force constants in VASP, 4 runs (101 to 104 atoms): 548 to 858 s each on 16 vCPUs (AMD EPYC, Intel Xeon).", "r²SCAN+rVV10 elastic constants in VASP, 6 runs (101 to 104 atoms): 1,231 to 2,307 s each on 16 vCPUs (AMD EPYC, Intel Xeon).", "HSE06 levels in VASP, 4 runs (101 to 104 atoms): 237 to 484 s each on 16 vCPUs (AMD EPYC, Intel Xeon).", "r²SCAN optical spectrum in VASP, 4 runs (101 to 104 atoms): 596 to 1,084 s each on 16 vCPUs (AMD EPYC, Intel Xeon)."]}